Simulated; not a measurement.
{"formula": "Y3Al2", "space_group": "P4_2/mnm", "property": "magnetic ground state among collinear orders", "method": {"name": "r²SCAN", "program": "dft", "known_error": "On metals with no moment on V to Ni or in an f shell in our tests, it told rightly whether a magnet has a net moment or is an antiferromagnet in 4 of 7, gave moments to 7 of 18 that have no magnetic order, and made weak magnets' moments several times too large. Its competing phases and elements may have used any of our builds. Put on one zero, their energies agreed within 0.13 meV per atom in nine of ten, but about one magnetic run in fifty ended in another state."}, "notes": ["The moments are spins alone, and a site's is that within a sphere whose radius is about 0.4 of its atom's shortest bond.", "A label such as Y3 counts that element's sites, in the structure's order.", "r²SCAN can give a metal moments that are too large, or that the real one lacks, and can choose the wrong order."], "caution": "Some of these results are doubtful; see the notes after them.", "values": {"magnetic_order": "antiferromagnetic", "kind_of_order_is_decided_in_this_method": true, "net_moment_μB_per_formula_unit": 0.0, "site_moments_μB": {"Y3": [0.12, -0.12]}, "list_of_orders": [{"order": "the ground state's order", "energy_meV_per_magnetic_atom": -62}, {"order": "parallel spins", "energy_meV_per_magnetic_atom": 0}, {"order": "no moments", "energy_meV_per_magnetic_atom": 3.3}]}, "structure": {"cell": {"a": 8.253, "c": 7.651}, "sites": [["Y", "4d", 0, 0.5, 0.25], ["Y", "4f", 0.1524, 0.1524, 0], ["Y", "4g", 0.2985, 0.7015, 0], ["Al", "8j", 0.3819, 0.3819, 0.1965]], "relaxed_in": "r²SCAN", "starting_structure": "a calculated one from the Materials Project"}, "ground_state": {"method": "r²SCAN", "program": "dft", "energy_above_hull_meV_per_atom": 0}, "notes_on_the_results": {"notes": ["By their coarse meshes of k-points, the list's energies can be several meV off.", "Spins are opposed in all of the Y3–Y3 pairs at 4.70 Å and in half at 5.68 Å. The spins form alternating (101) layers, 2.3 to 3.3 Å apart.", "This is the lowest state found from eight collinear starts. The list's distances and energies, per magnetic atom, are from rougher runs with fewer k-points, on the structure relaxed from parallel spins. With the two compared states relaxed and with the full k-points, this state lies 62 meV per magnetic atom below parallel spins. The atoms that count as magnetic here are 1/3 of the Y."]}}